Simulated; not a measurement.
{"formula": "Sc4Ru3Cu", "space_group": "P4/mmm", "property": "optical response and colour of a metal", "method": {"name": "r²SCAN", "program": "dft", "known_error": "In our tests on 21 metals, its reflectance near 633 nm missed the measured one by 4 percentage points in the median, but by 19 to 28 in copper, TiN and AuAl₂, and in an earlier test by 38 in VN."}, "notes": ["The spectrum is that of independent particles, without local fields or spin–orbit coupling. The free electrons' damping isn't calculated, but taken as 0.1 eV. The transitions between bands are smeared by 0.1 eV, and their lifetimes, which would smooth peaks and dips, are left out.", "A reflectance is a flat surface's at normal incidence, and the colour is that of its mirror reflection in daylight. They and ε are means over polarisations. The film is free-standing and has that mean ε, and the sunlight is AM1.5G. The sphere is far smaller than the wavelength, and a value for a range is a mean over photon energy. The dip is the lowest clear local minimum from 390 to 750 nm, and its place is only rough.", "The lowest plasmon is taken as the first energy at which ε₁ rises through zero with an ε₂ under 2, or under 5 if that zero is sharp. The strongest peak of energy loss can lie far higher. Over 8 eV ε₁ often grazes zero, so the plasmon can be many eV wide, and another zero could have counted. Its energy hasn't been tested against measurement."], "structure": {"cell": {"a": 4.527, "c": 6.394}, "sites": [["Sc", "4i", 0, 0.5, 0.2445], ["Ru", "1a", 0, 0, 0], ["Ru", "1b", 0, 0, 0.5], ["Ru", "1c", 0.5, 0.5, 0], ["Cu", "1d", 0.5, 0.5, 0.5]], "relaxed_in": "r²SCAN", "starting_structure": "a calculated one from the Alexandria database"}, "values": {"unscreened_plasma_energy_of_free_electrons_eV": 4.73, "least_unscreened_plasma_energy_over_polarisations_eV": 4.54, "polarisation_of_plasmon_and_onset": "along c", "lowest_plasmon_eV": 11.44, "interband_onset_eV": null, "reflectance_percent": {"450 nm": 41, "550 nm": 46, "633 nm": 52, "650 nm": 52}, "permittivity_at_633_nm": {"ε1": -1.7, "ε2": 16}, "dip_in_reflectance": {"wavelength_nm": 440, "reflectance_percent": 40}, "interband_ε2": {"0.5 eV": 78, "0.75 eV": 44, "1 eV": 30, "1.25 eV": 22, "1.5 eV": 16, "2 eV": 15, "3 eV": 13, "5 eV": 11}, "plasmonic_quality_−ε1/ε2_at_633_nm": 0.1, "colour_CIELAB": {"L*": 74, "a*": 3, "b*": 7, "C*": 7}, "sunlight_absorbed_by_an_opaque_piece_percent": 41, "daylight_through_a_10_nm_film_percent": 32, "width_of_hyperbolic_range_eV": 0.0, "absorption_of_a_small_sphere_in_water_um2_per_um3": {"400 to 700 nm": 16, "700 to 1350 nm": 6.5}, "mean_interband_ε2_from_800_to_2500_nm": 34}, "ground_state": {"method": "r²SCAN", "program": "dft", "energy_above_hull_meV_per_atom": 0, "magnetic_order": "none"}, "notes_on_the_results": {"notes": ["The free electrons' plasma energy is 4.73 eV (4.5 across c and 5.1 along c). The plasmon is given for light polarised along c, where the crystal conducts best. That polarisation's ε₁ first rises through zero at 2.21 eV, but with an ε₂ of 12 that is too damped to count as a plasmon. The lowest zero that is sharp, or has little loss, is the plasmon at 11.44 eV.", "Up to 8 eV, the mean ε₂ of the transitions between bands has a local peak of 19 at 4.2 eV. For light polarised along c, the ε₂ of the transitions between bands is already over 1 at 0.3 eV, the lowest energy that is looked at, so no onset is given. A clear window, in which it stays under 1 just above the plasmon, is looked for only where the plasmon lies under 5 eV.", "At 633 nm, depending on the polarisation, it reflects 53% across c and 51% along c, a contrast of 2 points.", "The absorption of a small sphere of it in water has no strong, clear peak between 0.5 and 5 eV, but rises to 45 μm² per μm³ by 5 eV. The sphere's plasmon needs ε₁ near −3.5 and a small ε₂.", "From 2.21 eV to 2.28 eV, ε₁ is negative for one polarisation and positive for another. But to count as hyperbolic it has to be larger in size than ε₂ in both, and no such range is 0.05 eV wide. Within that stretch it comes nearest at 2.23 eV, where ε is −0.43 + 14i across c and 0.42 + 12i along c."]}, "run_times": {"this_property": ["r²SCAN single point with independent-particle optics (8 atoms, 490 k-points, 245-point k-mesh for the optics, 131 bands, k·p interpolation between the k-points): 60 s on 4 vCPUs (AMD EPYC)."]}}